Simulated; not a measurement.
{"formula": "Mn4AsP3", "space_group": "Pmm2", "property": "plasma frequency and Fermi velocity", "method": {"name": "r²SCAN", "program": "The DFT code and BoltzTraP2 26.3.1", "known_error": "In our tests on 28 metals, its plasma frequencies missed the measured ones by 13% in the median and were mostly too high, most of all in the magnets Fe and FeSn, at 1.7 and 2.6 times the measured."}, "notes": ["BoltzTraP2 interpolated the bands from 1713 irreducible k-points. The sums over the Fermi surface are at 300 K, without spin–orbit coupling. The plasma frequency is Drude's, unscreened. All electrons are taken to have one mean free path λ, which isn't calculated. Correlations that make electrons heavier are left out.", "These are the figures of the magnetic order that is given, and can change much with that order.", "The remaining notes are on the crystal's structure and ground state.", "r²SCAN can give a metal moments that are too large, or that the real one lacks, and can choose the wrong order.", "r²SCAN's large moments on Mn made several metals' volumes over 5% too large in our tests."], "structure": {"cell": {"a": 3.517, "b": 5.656, "c": 6.032}, "sites": [["Mn", "2g", 0, 0.2543, 0], ["Mn", "2h", 0.5, 0.2576, 0.4797], ["As", "1a", 0, 0, 0.6544], ["P", "1b", 0, 0.5, 0.3262], ["P", "1c", 0.5, 0, 0.1547], ["P", "1d", 0.5, 0.5, 0.8209]], "relaxed_in": "r²SCAN", "starting_structure": "a calculated one from the Materials Project"}, "values": {"plasma_frequency_eV": 2.15, "rms_fermi_velocity_1e5_m_per_s": 2.45, "resistivity_times_mean_free_path_1e-16_ohm_m2": 28.1, "lowest_plasma_frequency_eV": 1.92, "highest_plasma_frequency_eV": 2.41, "resistivity_times_mean_free_path_along_best_axis_1e-16_ohm_m2": 23.4, "resistivity_times_mean_free_path_along_worst_axis_1e-16_ohm_m2": 34.2}, "ground_state": {"method": "r²SCAN", "program": "dft", "energy_above_hull_meV_per_atom": 28, "magnetic_order": "antiferromagnetic"}, "notes_on_the_results": {"notes": ["The plasma frequency is 2.41 eV along a, 2.08 along b and 1.92 along c, with a root mean square of 2.15. On their own k-mesh, these sums have 0.44 states per eV and atom at the Fermi level.", "The resistivity times λ is 23.4 × 10⁻¹⁶ Ω m² along a, 28.7 along b and 34.2 along c, with a harmonic mean of 28.1.", "The remaining notes are on the crystal's structure and ground state.", "The crystal's relaxation began in space group Pm with 8 atoms in the primitive cell, and ended within 0.03 Å of the higher symmetry of space group Pmm2.", "Another structure of this formula, one from the Materials Project in space group Pmm2 too but with its atoms arranged differently, lies 12 meV per atom below the crystal."]}, "run_times": {"this_property": ["r²SCAN single point with band energies, 11 runs (16 atoms, 350 k-points, spin-polarised): from 61 s (bands at 90 k-points) to 2.3 min (bands at 320 k-points) on 16 vCPUs (AMD EPYC), summing to 18 min.", "BoltzTraP2, band interpolation and Boltzmann transport, 4 runs (16 atoms, 12 bands): from 6 s (90 irreducible k-points) to 20 s (1,713 irreducible k-points) on 4 vCPUs (AMD EPYC), summing to 40 s.", "Together these used 4.8 vCPU-hours."]}}